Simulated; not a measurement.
{"material": "amorphous Zn₃₀Ga₂₉In₂₂Zr₁₉ oxide", "nominal_atomic_percent": {"Ga": 11.86, "In": 9.0, "O": 59.1, "Zn": 12.27, "Zr": 7.77}, "how_its_cells_were_made": "The learned potential PET-MAD-S 1.6 cooled 6 melts of about 99 atoms (starting temperature 3400 to 4000 K) at 74 to 87 K/ps, with its pressure corrected to DFT's, to 45% of their starting temperature, and then to 300 K in a few ps. VASP, in r²SCAN+rVV10 without spin, then relaxed each glass's atoms and volume at 0 K. Springs kept the hot anions from pairing. So fast a quench leaves more disorder than a real glass has, and the composition may really crystallise or unmix.", "cell": "Number 3 of 6. One cell's values scatter about the glass's.", "atoms_in_the_cell": {"Ga": 11, "In": 9, "O": 58, "Zn": 12, "Zr": 8}, "structure": {"method": "A learned potential's quench, last relaxed in r²SCAN+rVV10 by our DFT code.", "cubic_cell_side_angstrom": 10.819, "positions_angstrom": {"Ga": [[7.52, 2.04, 4.84], [6.4, 0.59, 0.58], [0.61, 3.03, 2.88], [8.14, 10.13, 4.57], [2.52, 2.22, 9.78], [9.17, 9.47, 0.32], [8.58, 1.97, 1.62], [2.66, 1.46, 4.56], [2.96, 8.34, 3.55], [5.13, 10.63, 3.34], [9.09, 4.96, 4.57]], "In": [[6.26, 7.15, 3.99], [0.41, 9.97, 5.43], [6.52, 4.51, 2.28], [5.38, 6.14, 7.32], [8.3, 7.49, 6.71], [4.01, 2.81, 1.88], [5.48, 1.35, 7.97], [3.66, 10.2, 0.3], [0.25, 2.82, 5.93]], "O": [[5.47, 10.13, 1.59], [6.39, 2.41, 6.31], [7.66, 5.63, 3.64], [8.14, 0.15, 1.06], [3.03, 6.47, 3.47], [9.85, 10.11, 9.42], [7.25, 8.61, 5.1], [9.66, 6.48, 5.44], [2.37, 3.16, 5.17], [8.82, 3.46, 5.68], [7.92, 8.13, 0.21], [2.33, 6.69, 0.67], [7.57, 5.19, 0.58], [2.06, 9.91, 9.61], [10.8, 9.94, 1.17], [6.73, 0.4, 4.02], [0.87, 1.44, 3.97], [3.98, 4.57, 6.83], [4.82, 4.08, 3.53], [2.69, 9.19, 1.91], [2.59, 10.75, 5.51], [4.67, 8.52, 10.26], [7.26, 5.55, 6.66], [9.77, 9.82, 3.86], [8.69, 2.56, 10.71], [10.5, 7.77, 10.71], [7.89, 2.83, 3.15], [9.65, 9.2, 6.87], [5.62, 6.89, 2.09], [2.58, 4.04, 9.74], [2.04, 3.73, 1.99], [4.1, 6.05, 8.9], [10.38, 1.95, 1.84], [0.72, 1.88, 9.82], [3.32, 1.61, 8.25], [1.88, 5.78, 5.95], [0.56, 3.9, 7.74], [5.99, 3.37, 8.83], [10.54, 4.92, 10.72], [10.74, 4.2, 4.11], [4.7, 4.56, 0.89], [3.96, 1.22, 3.3], [9.31, 7.15, 8.52], [4.51, 10.15, 7.36], [6.16, 2.34, 1.12], [4.84, 6.67, 5.4], [0.41, 0.84, 6.86], [6.34, 8.01, 7.58], [8.57, 4.7, 8.97], [7.18, 10.8, 8.0], [9.03, 2.29, 8.04], [4.59, 9.07, 4.18], [3.16, 1.43, 0.48], [1.53, 6.83, 8.73], [1.38, 9.01, 7.17], [5.42, 0.31, 9.9], [8.67, 0.75, 5.64], [1.29, 8.45, 4.29]], "Zn": [[5.31, 8.95, 6.06], [6.08, 8.18, 0.77], [4.58, 4.42, 9.81], [3.13, 7.41, 9.85], [5.84, 9.4, 8.84], [1.16, 8.25, 1.1], [1.57, 4.93, 0.49], [0.59, 0.15, 10.49], [10.71, 0.22, 2.72], [7.07, 3.55, 10.44], [3.85, 6.12, 1.74], [0.64, 6.85, 5.05]], "Zr": [[2.22, 5.15, 7.83], [10.15, 3.33, 9.47], [3.5, 4.97, 4.86], [9.07, 0.27, 7.66], [0.11, 8.33, 8.63], [2.53, 10.63, 7.54], [7.64, 3.74, 7.4], [8.99, 6.27, 10.38]]}}, "density": {"method": "The volume that VASP's r²SCAN+rVV10 gave after the learned potential's quench.", "known_error": "It was 4% from the measured density (root mean square) in 45 oxide glasses and dense films.", "g_per_cm3": 5.56}, "thermal_conductivity": {"method": "Calculated by the harmonic theory of Allen and Feldman, in r²SCAN+rVV10 without spin, by our plane-wave PAW DFT code. That relaxed the cell's atoms again at its volume, to 0.003 eV/Å, and found its force constants by perturbation theory, at 500 eV and Γ. They were interpolated to 4×4×4 wavevectors, with the long-ranged forces of the Born charges. A mode's diffusivity sums its couplings to the others by the heat flux, and we gave that sum's delta function a Gaussian's standard deviation of 1 meV, which is four spacings of the lower half of the modes. The modes have Bose–Einstein statistics, and the structure is frozen at every temperature. Anharmonicity, the long free paths of sound waves, any electrons' heat and a film's interfaces are left out.", "known_error": "It usually reads low, and it failed its check on films. For about 55 bulk oxide glasses at room temperature, it gave a median 0.8 of the measured value, and 0.65 to 1.1 for eight in ten. About a quarter of those were measured as diffusivities, which we multiplied by our own heat capacities. For 19 oxide and nitride films the median was 0.8 too, but that range was 0.5 to 1.6, and it predicted the changes between one laboratory's films no better than assuming none. In–Zn and In–Ga–Zn oxides read 0.45 to 0.75, and no oxide of Hf or Zr could be checked. Other temperatures are nearly unchecked, and the cold values can be much lower still, as Si₃N₄'s was at 100 K.", "at_300_k_w_per_m_k": 0.83, "along_x_y_and_z_at_300_k_w_per_m_k": [0.858, 0.838, 0.795], "by_temperature_w_per_m_k": {"100 K": 0.459, "150 K": 0.61, "200 K": 0.712, "250 K": 0.782, "300 K": 0.83, "400 K": 0.89, "500 K": 0.922, "600 K": 0.942}}, "dielectric_response": {"method": "Perturbation theory in r²SCAN+rVV10 by our DFT code, on a shifted 2×2×2 mesh, with the ions' part from the harmonic modes at Γ. One soft mode can dominate that part in a cell.", "known_error": "These weren't themselves checked against measurements. In 356 oxide cells both constants were a median 2% above those of a method in VASP, whose static constant erred by about 25% against measured oxides. That one was 1.6 to 1.8 times too high for five of nine films with much La or Zr, and only 0.4 to 0.6 of the four highest measured constants, those of Nb₂O₅, SrTa₂O₆, LaLuO₃ and a bismuth borate.", "electronic_dielectric_constant": 4.03, "static_dielectric_constant": 15.9, "mean_born_charges_e": {"Ga": 2.91, "In": 3.29, "O": -2.19, "Zn": 2.13, "Zr": 4.99}}, "run_times": ["r²SCAN+rVV10 relaxation, perturbation theory with a field and Allen–Feldman sums in our DFT code (98 atoms): 596 s on 16 vCPUs (AMD EPYC)."]}